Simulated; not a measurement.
{"material": "amorphous Zr₄₈Ti₂₁Ga₁₆Al₁₅ oxide", "nominal_atomic_percent": {"Al": 5.27, "Ga": 5.62, "O": 64.85, "Ti": 7.38, "Zr": 16.87}, "how_its_cells_were_made": "The learned potential PET-MAD-S 1.6 cooled 6 melts of about 100 atoms (starting temperature 3500 to 3900 K) at 78 to 86 K/ps, with its pressure corrected to DFT's, to 45% of their starting temperature, and then to 300 K in a few ps. VASP, in r²SCAN+rVV10 without spin, then relaxed each glass's atoms and volume at 0 K. Springs kept the hot anions from pairing. So fast a quench leaves more disorder than a real glass has, and the composition may really crystallise or unmix.", "cells": 6, "density": {"method": "The volume that VASP's r²SCAN+rVV10 gave after the learned potential's quench.", "known_error": "It was 4% from the measured density (root mean square) in 45 oxide glasses and dense films.", "g_per_cm3": 4.83}, "thermal_conductivity": {"method": "Calculated by the harmonic theory of Allen and Feldman, in r²SCAN+rVV10 without spin, by our plane-wave PAW DFT code. That relaxed each cell's atoms again at its volume, to 0.003 eV/Å, and found its force constants by perturbation theory, at 500 eV and Γ. They were interpolated to 4×4×4 wavevectors, with the long-ranged forces of the Born charges. A mode's diffusivity sums its couplings to the others by the heat flux, and we gave that sum's delta function a Gaussian's standard deviation of 1.2 to 1.3 meV, which is four spacings of the lower half of the modes. The modes have Bose–Einstein statistics, and the structure is frozen at every temperature. Anharmonicity, the long free paths of sound waves, any electrons' heat and a film's interfaces are left out.", "known_error": "It usually reads low, and it failed its check on films. For about 55 bulk oxide glasses at room temperature, it gave a median 0.8 of the measured value, and 0.65 to 1.1 for eight in ten. About a quarter of those were measured as diffusivities, which we multiplied by our own heat capacities. For 19 oxide and nitride films the median was 0.8 too, but that range was 0.5 to 1.6, and it predicted the changes between one laboratory's films no better than assuming none. In–Zn and In–Ga–Zn oxides read 0.45 to 0.75, and no oxide of Hf or Zr could be checked. Other temperatures are nearly unchecked, and the cold values can be much lower still, as Si₃N₄'s was at 100 K.", "numerical_tests": "In tests on three to fourteen oxide cells each, other k-points, a higher cutoff or HSE06 moved the value at 300 K by under 2%. Twice the atoms moved Al₂O₃'s by 2%, and SiO₂'s by −1 ± 8%. VASP's force constants, with our own sum, agreed within 3% in two cells.", "at_300_k_w_per_m_k": 1.06, "its_standard_error_over_the_cells": 0.02, "by_cell_at_300_k_w_per_m_k": {"1": 1.04, "2": 0.988, "3": 1.09, "4": 1.04, "5": 1.08, "6": 1.1}, "thermal_diffusivity_at_300_k_mm2_per_s": 0.415, "by_temperature_w_per_m_k": {"100 K": 0.482, "150 K": 0.702, "200 K": 0.862, "250 K": 0.976, "300 K": 1.06, "400 K": 1.16, "500 K": 1.22, "600 K": 1.25}}, "minimum_thermal_conductivity": {"method": "Cahill and Pohl's formula, for comparison, with the speeds of sound from Voigt's averages of VASP's r²SCAN+rVV10 elastic constants. For those a learned potential proposed how the ions follow a strain.", "known_error": "For about 75 oxides and nitrides, the value at 300 K was a median 1.0 times the measured one, and 0.7 to 1.6 for eight in ten. Such cells' Young's moduli average about a fifth under the measured ones, so the speeds are probably a tenth low.", "longitudinal_and_transverse_speeds_km_per_s": [6.17, 3.32], "at_300_k_w_per_m_k": 1.2, "at_high_temperature_w_per_m_k": 1.4}, "thermodynamics": {"method": "Our harmonic sums over the same r²SCAN+rVV10 modes of our DFT code, at constant volume.", "known_error": "They weren't checked against measurements. They leave out anharmonicity, expansion, the glass transition and the configurational entropy.", "heat_capacity_j_per_g_k": {"100 K": 0.192, "150 K": 0.309, "200 K": 0.404, "250 K": 0.475, "300 K": 0.527, "400 K": 0.595, "500 K": 0.634, "600 K": 0.657}, "vibrational_entropy_at_300_k_j_per_k_and_mole_of_atoms": 17.5, "zero_point_energy_mev_per_atom": 73.3}, "vibrations": {"method": "Our sums over the same harmonic r²SCAN+rVV10 modes and Allen–Feldman diffusivities of our DFT code, with the cells pooled. A participation ratio is 1 where all atoms share a mode's energy equally.", "known_error": "They weren't checked against measurements. In four cells of various glasses, VASP's wavenumbers agreed within about 5 cm⁻¹ (root mean square). So small a cell describes the lowest band poorly, and overstates a localised mode's participation ratio.", "columns": ["per cent of the modes", "their mean diffusivity in mm²/s", "per cent of the conductivity at 300 K", "their mean participation ratio at Γ", "per cent of the infrared intensity at Γ, by the Born charges of every cell"], "by_wavenumber_per_cm": {"0 to 50": [0.8, 1.431, 3.6, 0.16, 0.1], "50 to 100": [4.6, 0.674, 10.1, 0.29, 0.6], "100 to 150": [7.8, 0.544, 13.5, 0.33, 1.4], "150 to 200": [8.6, 0.491, 13.1, 0.38, 3.0], "200 to 250": [8.6, 0.445, 11.4, 0.43, 5.0], "250 to 300": [8.6, 0.397, 9.7, 0.45, 9.0], "300 to 350": [8.2, 0.363, 8.1, 0.46, 9.9], "350 to 400": [7.8, 0.345, 6.8, 0.44, 11.3], "400 to 450": [7.2, 0.33, 5.6, 0.41, 12.3], "450 to 500": [7.1, 0.317, 4.9, 0.38, 11.6], "500 to 550": [6.5, 0.298, 3.9, 0.35, 10.5], "550 to 600": [5.4, 0.282, 2.8, 0.32, 6.7], "600 to 650": [4.3, 0.284, 2.0, 0.3, 5.4], "650 to 700": [3.7, 0.294, 1.6, 0.3, 3.4], "700 to 750": [3.7, 0.273, 1.3, 0.27, 2.7], "750 to 800": [3.1, 0.233, 0.9, 0.19, 2.6], "800 to 850": [2.1, 0.232, 0.5, 0.12, 2.2], "850 to 900": [1.2, 0.172, 0.2, 0.07, 1.4], "900 to 950": [0.5, 0.077, 0.0, 0.03, 0.5], "950 to 1000": [0.2, 0.039, 0.0, 0.02, 0.3]}}, "dielectric_response": {"method": "Perturbation theory in r²SCAN+rVV10 by our DFT code, on a shifted 2×2×2 mesh, with the ions' part from the harmonic modes at Γ. One soft mode can dominate that part in a cell, so these are medians over every cell.", "known_error": "These weren't themselves checked against measurements. In 356 oxide cells both constants were a median 2% above those of a method in VASP, whose static constant erred by about 25% against measured oxides. That one was 1.6 to 1.8 times too high for five of nine films with much La or Zr, and only 0.4 to 0.6 of the four highest measured constants, those of Nb₂O₅, SrTa₂O₆, LaLuO₃ and a bismuth borate.", "electronic_dielectric_constant": 4.41, "static_dielectric_constant": 18.9, "mean_born_charges_e": {"Al": 3.08, "Ga": 3.28, "O": -2.4, "Ti": 4.69, "Zr": 5.18}}, "run_times": ["r²SCAN+rVV10 relaxation, perturbation theory with a field and Allen–Feldman sums in our DFT code, 6 runs (97 to 102 atoms): 490 to 599 s each on 16 vCPUs (AMD EPYC)."]}